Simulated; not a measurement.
{"formula": "MgBeS2", "space_group": "Cm", "property": "band gap under pressure", "method": {"name": "r²SCAN, from cells of slightly less and more volume with the shape and atoms relaxed, at 0 K", "program": "dft", "known_error": "In our tests of r²SCAN on nine mostly stiff crystals without moments, the gap's dE/d ln V was on average 1.0 eV from the measured one and its dE/dP 7 meV per GPa, though a soft crystal's error per GPa can be many times that."}, "notes": ["The remaining notes are on the crystal's structure and ground state.", "The gap in r²SCAN is typically 20 to 30% too narrow, by our tests."], "structure": {"cell": {"a": 12.232, "b": 3.672, "c": 6.567, "beta": 99.01}, "sites": [["Mg", "2a", 0, 0, 0], ["Mg", "2a", 0.2405, 0, 0.7218], ["Be", "2a", 0.4886, 0, 0.478], ["Be", "2a", 0.7478, 0, 0.2447], ["S", "2a", 0.2009, 0, 0.0758], ["S", "2a", 0.4408, 0, 0.772], ["S", "2a", 0.6644, 0, 0.5063], ["S", "2a", 0.9237, 0, 0.3229]], "relaxed_in": "r²SCAN", "starting_structure": "a calculated one from the Alexandria database"}, "values": {"gap_slope_with_pressure_meV_per_GPa": -29.0, "gap_slope_with_log_volume_eV": 2.17, "least_direct_gap_slope_with_log_volume_eV": 1.49, "hydrostatic_bulk_modulus_GPa": 74.8}, "ground_state": {"method": "r²SCAN", "program": "dft", "energy_above_hull_meV_per_atom": 82, "band_gap_eV": 3.78, "magnetic_order": "none"}, "notes_on_the_results": {"notes": ["With 2% less and more volume (steps of 0.02 in ln V), and the shape and atoms relaxed, the pressure changes by +1.55 and −1.44 GPa, which is a bulk modulus of 74.8 GPa. Each 1% of volume changes a by 0.34%, b by 0.40% and c by 0.27%, and the angles too.", "The r²SCAN gap changes by −45 meV when squeezed and by +42 meV when stretched, so dE/d ln V is 2.17 eV and dE/dP is −29.0 meV per GPa.", "The least direct gap changes by −30 meV when squeezed and by +29 meV when stretched, so its dE/d ln V is 1.49 eV and its dE/dP is −19.9 meV per GPa."]}, "run_times": {"this_property": ["r²SCAN relaxation in a fixed cell, 7 runs (8 atoms, 270 k-points): from 9 s (2 steps) to 21 s (4 steps) on 16 vCPUs (AMD EPYC), summing to 99 s.", "r²SCAN single point with band energies, 3 runs (8 atoms, bands at 44 k-points): from 10 s (72 k-points) to 11 s (80 k-points) on 4 vCPUs (AMD EPYC), summing to 31 s.", "Together these used 28 vCPU-minutes."]}}